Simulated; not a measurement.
{"formula": "FeAl", "space_group": "P4/mmm", "property": "the elastic constants, and the bulk, shear and Young's moduli", "method": {"name": "small strains, starting from the crystal as relaxed in RPBE", "program": "our DFT code", "run_in": "RPBE", "as_run": ["Our DFT code strained the relaxed crystal, in RPBE."], "by_quantity": ["elastic constant C₁₁, elastic constant C₁₂, elastic constant C₁₃, elastic constant C₃₃, elastic constant C₄₄, elastic constant C₆₆: RPBE; in the listed cell's axes, as a mean over any domains of the calculated P4/mmm structure"], "in_general": "The cell is strained slightly along each independent direction, its atoms are relaxed, and the elastic constants are read from the stresses, in the ground state's own method and magnetic order. The moduli are Hill's means for a dense polycrystal at 0 K. They say how a perfect crystal gives at first, and nothing of when it yields or breaks. Our DFT code, VASP or ABINIT gives the forces and stresses, and our own scripts fit the constants to them. Outside our DFT code they also relax the atoms, and they correct VASP's stress for its cutoff."}, "notes": ["Our DFT code strained the relaxed crystal, in RPBE."], "structure": {"cell": {"a": 2.981, "c": 2.785}, "sites": [["Fe", "1a", 0, 0, 0], ["Al", "1d", 0.5, 0.5, 0.5]], "relaxed_in": "RPBE", "starting_structure": "a measured one from the Crystallography Open Database"}, "values": {"bulk_modulus_in_GPa": 133, "shear_modulus_in_GPa": 94, "Young's_modulus_in_GPa": 228}, "notes_on_the_results": {"notes": ["Elastic constants in GPa (atoms relaxed under strains of about 2%, x along a and y in the plane of a and b): C₁₁ = 196, C₁₂ = 103, C₁₃ = 84.4, C₃₃ = 265, C₄₄ = 122, C₆₆ = 133.", "A polycrystal, by Hill's mean: bulk modulus 133 GPa, shear modulus 93.8 GPa, Young's modulus 228 GPa, Poisson's ratio 0.21."]}, "run_times": {"this_calculation": ["Our DFT code, RPBE relaxation in a fixed cell for the elastic constants, 5 runs (4 atoms, 8,424 k-points, spin-polarised, 1 step): 5 to 27 s each on 16 vCPUs, summing to 67 s."]}}